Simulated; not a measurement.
{"formula": "CaZn3", "space_group": "Cmcm", "property": "Bader charges", "method": {"name": "r²SCAN, with Bader's analysis of the density", "program": "our DFT code", "known_error": "In our tests on over 100 crystals, our DFT code's and VASP's mean charges of an element differed by 0.01 e in the median, and by about 0.3 e at most, in perchlorates, where our DFT code's match a calculation with all the electrons."}, "notes": ["Sites are numbered by element in the order of the structure's list, and are given only where an element's atoms differ by 0.05 e or more.", "A Bader charge is not an oxidation state: in a salt it's usually smaller, and in an alloy it also counts how the atoms share the space.", "Our own script averages the atoms' charges, and gives any maximum of the density on a bond between two like atoms of a non-metal or metalloid to those atoms.", "Electrons between the atoms, as in an electride, count as an atom's unless the density has a maximum there."], "structure": {"cell": {"a": 4.379, "b": 10.005, "c": 6.835}, "sites": [["Ca", "4c", 0, 0.0784, 0.25], ["Zn", "4c", 0, 0.7847, 0.25], ["Zn", "8f", 0, 0.3691, 0.0623]], "relaxed_in": "r²SCAN", "starting_structure": "a calculated one from the Alexandria database"}, "values": {"mean_charges_e": {"Ca": 1.35, "Zn": -0.45}, "charges_of_unlike_sites_e": {"Zn1": -0.5, "Zn2": -0.42}, "mean_basin_volumes_Å3": {"Ca": 14.0, "Zn": 20.3}}, "ground_state": {"method": "r²SCAN", "program": "our DFT code", "energy_above_hull_meV_per_atom": 28, "magnetic_order": "none"}, "run_times": {"this_property": ["Our DFT code, r²SCAN single point with Bader charges (8 atoms, 600 k-points): 30 s on 4 vCPUs (AMD EPYC)."]}}